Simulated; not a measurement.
{"formula": "Sc2CuAl3", "space_group": "P6_3/mmc", "property": "orbital make-up of the electronic states", "method": {"name": "r²SCAN, with Löwdin's projections of the states", "program": "our DFT code", "known_error": "In our tests on 61 crystals, our DFT code and VASP agreed within 0.05 eV on a centre and 1 point on a share nine times in ten, but another choice of orbitals often changes a share by 10 to 60% of itself, and typically moves a centre by 0.1 eV, or by 0.3 for an early metal's d and 0.7 for a metal's p."}, "notes": ["Our DFT code projects the states on free atoms' orbitals, made orthogonal by Löwdin's method, and our own script averages over energy, so counts and shares are approximate.", "A shell's centre is the mean energy of the middle 80% of its filled states, over all its element's atoms, and its marks are the means around their 10% and 90% points. Its count includes its share of the bonds, so a formally empty shell has one too.", "Energies are from the Fermi level, and states are counted down to −12 eV, or −17 for Sc 3d and Al 3p. A shell may have gaps between its marks, so its centre is a mean and needn't be a level. Weight in a distant band can pull a mark far out, and the centre too.", "Densities of states are of both spins, and are converged to about 5%, except beside narrow peaks and in dips. Those at the Fermi level are averaged over about 0.1 eV, so beside a steep edge they take in its tail.", "The rest of the states lies in shells that aren't named, such as most elements' outer s, or in no orbital, as between the atoms. Most metals' empty p shells aren't projected on, so their neighbours' counts and shares take in part of that weight.", "The d shell of Sc is wide enough to take in part of the neighbours' states, so its weight in the filled states and at the Fermi level can be too high."], "caution": "The crystal's structure or ground state is in some doubt; see the notes after the results.", "values": {"filled_shells": {"Sc 3d": {"electrons_per_atom": 1.9, "centre_eV": -1.54, "lower_mark_eV": -4.7, "upper_mark_eV": -0.2}, "Cu 3d": {"electrons_per_atom": 9.7, "centre_eV": -3.6, "lower_mark_eV": -4.2, "upper_mark_eV": -2.8}, "Al 3p": {"electrons_per_atom": 2.6, "centre_eV": -3.24, "lower_mark_eV": -7.0, "upper_mark_eV": -0.8}}, "states_at_the_fermi_level_per_eV_per_atom": 0.64, "mean_states_per_eV_per_atom_in_ranges_from_the_fermi_level": {"−1.5 to 0 eV": 0.53, "−0.3 to 0 eV": 0.66, "0 to 0.3 eV": 0.72, "0 to 1.5 eV": 0.57}, "shares_at_the_fermi_level_percent": {"Sc 3d": 64, "Al 3p": 19, "Cu 3d": 3, "the rest": 15}, "states_at_the_fermi_level_per_eV_per_atom_of_its_element": {"Sc 3d": 1.22, "Cu 3d": 0.12, "Al 3p": 0.24}}, "structure": {"cell": {"a": 5.327, "c": 8.307}, "sites": [["Sc", "4f", "1/3", "2/3", 0.0665], ["Cu", "2a", 0, 0, 0], ["Al", "6h", 0.8321, 0.6642, 0.25]], "relaxed_in": "r²SCAN", "starting_structure": "a calculated one from the Alexandria database"}, "ground_state": {"method": "r²SCAN", "program": "our DFT code", "energy_above_hull_meV_per_atom": 6, "magnetic_order": "none"}, "notes_on_the_results": {"notes": ["Within 1.5 eV of the Fermi level the density of states, per eV and atom and averaged over about 0.1 eV, is highest (0.88) at +0.40 eV. It stays above half of that from −0.68 to +0.88 eV. Within 1.5 eV of the Fermi level it is lowest (0.21) at +1.05 eV.", "The remaining notes are on the crystal's structure and ground state.", "The crystal lies 6 meV per atom above another structure of this formula, one from our own calculations in space group R-3m."]}, "run_times": {"this_property": ["Our DFT code, r²SCAN single point with density of states (12 atoms, 320 k-points, 1,568-point k-mesh for the density of states): 13 s on 16 vCPUs (AMD EPYC)."]}}